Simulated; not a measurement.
{"formula": "Li7NbO6", "space_group": "R3", "property": "point defect", "of": {"defect": "interstitial Li"}, "method": {"name": "r²SCAN supercell at one k-point, searched from several starting structures in PBEsol, corrected for its size, and set against HSE06's band edges", "program": "VASP 6.6.1, with our DFT code for the band edges and the permittivity, and pydefect 0.10.1 for the correction"}, "notes": ["Charges from +1 to −1 were calculated, in a supercell of 84 atoms whose images lie 9.7 Å apart. There, at one mean-value k-point, away from Γ, VASP relaxed six defect structures with PBEsol, and then, with r²SCAN, the best at each charge that the defect held. A relaxation stops, often at its first step in the second functional, once it is predicted to gain under 4 meV more in the first or 8 meV in the second, and that gain is counted. One that runs out of steps may have up to 50 meV left. The size correction (after Kumagai and Oba) uses a static permittivity of 12.5 to 15.8 by axis.", "Only its likeliest places were calculated, so a lower one may have been missed. Only the nearest neighbours are listed, so longer bonds may be left out. In such a compound of Nb, HSE06's gap may be too wide as well as too narrow, and the levels' depths err with it. The edges' error also passes into the formation energies of charged states, and of those with a shallow or localised carrier.", "The remaining notes are on the crystal's structure and ground state.", "In a wide-gap oxide of Ti, V, Nb, Ta, Mo or W, the gap in r²SCAN is typically 0 to 15% below the measured edge of absorption, by our tests."], "caution": "Some of these results are doubtful; see the notes after them.", "structure": {"cell": {"a": 5.516, "c": 14.576}, "sites": [["Li", "3a", 0, 0, 0], ["Li", "9b", 0.0065, 0.3886, 0.4619], ["Li", "9b", 0.0151, 0.7278, 0.5645], ["Nb", "3a", 0, 0, 0.3477], ["O", "9b", 0.0486, 0.6771, 0.095], ["O", "9b", 0.0549, 0.3531, 0.932]], "relaxed_in": "r²SCAN", "starting_structure": "a calculated one from the Materials Project"}, "values": {"host_band_gap_eV": 5.36, "stable_charges": [1, 0], "further_charges_may_be_stable": true, "transition_levels": [{"charges": "+1/0", "above_valence_band_eV": 4.03, "below_conduction_band_eV": 1.33, "kind": "electron localised at the defect"}], "formation_energy_with_fermi_level_at_valence_band_top_eV": {"+1": -4.06, "0": -0.03}, "formation_energy_with_fermi_level_in_mid_gap_eV": -1.38, "growth_for_these_energies": {"favours_the_defect": "most", "chemical_potentials_from_elements_at_0_K_eV": {"Li": -0.59}, "in_equilibrium_with": ["the phases into which the crystal would decompose, in its place", "solid Li₂O from the Materials Project", "solid Li₈Nb₂O₉ from the Materials Project", "solid LiNbO₂ from the Materials Project"]}, "opposite_growth": {"chemical_potentials_from_elements_at_0_K_eV": {"Li": -2.42}, "in_equilibrium_with": ["the phases into which the crystal would decompose, in its place", "O₂ gas at 1000 K and 1 bar", "solid Li₂O from the Materials Project"], "adds_to_formation_energy_eV": 1.84}, "unpaired_electrons": {"+1": 0, "0": 1}, "capture_of_a_carrier": {"charge_before": 0, "captures": "hole", "zero_phonon_line_eV": 4.03, "relaxation_energy_eV": 1.07, "mean_phonon_energy_meV": 85, "huang_rhys_factor": 12.7, "classical_barrier_to_nonradiative_capture_eV": 2.03, "emission_peak_if_radiative_eV": 2.95, "emission_width_at_300_K_eV": 0.74}}, "ground_state": {"method": "r²SCAN", "program": "our DFT code", "energy_above_hull_meV_per_atom": 39, "magnetic_order": "none"}, "notes_on_the_results": {"notes": ["The perfect crystal gains by a distortion that a defect or a carrier set off in another calculation, so it is probably unstable at 0 K, and these numbers are for the undistorted form.", "Aligned by the mean electrostatic potential, HSE06's valence-band top lies 0.77 eV below r²SCAN's, and its conduction-band bottom 0.41 eV above r²SCAN's, whose gap is 4.19 eV with the supercell's settings. Unless it is said below, a deep level stays put while those edges move, so its depth changes by that edge's shift.", "At the level (+1/0) the electron is localised on a single Nb (one with 6 O neighbours). Its energy is taken from the orbital that it fills, in the distorted cell with that orbital empty, since r²SCAN would spread it out, and moves with the conduction-band bottom from r²SCAN to HSE06. It isn't known whether the defect can turn negative, since no starting structure put a second electron into the first one's distortion.", "At a charge of +1, it has 6 O at 2.11 to 2.40 Å and 6 Li at 2.43 to 2.55 Å. At a charge of 0 the defect has the localised electron. 77% of its orbital is on one Nb. The Nb's 6 bonds to O, of 1.99 to 2.08 Å, lengthen by between 0.03 and 0.09 Å.", "These energies put the crystal 39 meV per atom above its competing phases of other formulas, so it is taken as level with them, which narrows the chemical potentials' range or fixes them. From its element at 0 K, whatever else that would form, it costs 0.59 eV less.", "At a charge of 0 the defect can capture a hole from the valence-band top, which frees 4.03 eV. The atoms then move, by 1.2 amu^½ Å in mass-weighted distance, and give 1.07 eV to phonons, so the emission peaks at 2.95 eV. Of that relaxation, 0.46 eV is the correction for the cell's size, mostly for the ions' polarisation beyond it. The motion and its forces are only those within the cell. By the forces that set off that motion, the phonons' mean energy is 85 meV, and so the Huang–Rhys factor is 13. That makes the band 0.71 eV wide at half its height in the cold, and 0.74 eV at 300 K. The two states' parabolas cross 2.0 eV up, which is the classical barrier to capture without light. Any error in HSE06's gap passes into these energies. Stiff modes rule the phonons' mean energy, so the Huang–Rhys factor is a lower bound. The hole is taken from its band's edge, though by this method it first traps itself in this crystal, by 0.87 eV, which would lower the zero-phonon line by as much. In our tests in GaN, this method's emission peaks were 0.15 to 0.9 eV too low.", "By this method an electron also traps itself in the perfect crystal, by 0.83 eV, so no more than the rest of its depth binds it to the defect.", "O₂ is taken as no richer than at 1000 K and 1 bar, and all else is at 0 K. With the Fermi level less than 4.06 eV above the valence-band top its energy is below zero, so it would form until it had pushed the Fermi level back. When neutral it costs about nothing, so it mixes freely with the host."], "on_the_method": {"known_error": "This sort of defect wasn't checked systematically, but donors' levels deeper than 0.1 eV were 0.4 eV from measured ones on average, and anion vacancies' 0.6 eV; formation energies were 0.5 eV off for Schottky and Frenkel pairs, nearly all in halides, and a like calculation of neutral oxygen vacancies was 0.8 eV off."}}, "run_times": {"this_property": ["Our DFT code, r²SCAN single point (14 atoms, 4×4×4 k-mesh): 5 s on 4 vCPUs (Intel Xeon Platinum 8124M).", "Our DFT code, HSE06 single point with band energies (14 atoms, 50 k-points, bands at 4 k-points): 50 s on 16 vCPUs (Intel Xeon).", "Our DFT code, r²SCAN single point with band energies (14 atoms, 196 k-points, bands at 4 k-points): 6 s on 4 vCPUs (AMD EPYC 9R45).", "Our DFT code, r²SCAN DFPT Γ-point phonons, permittivity and Born charges with their ground state (14 atoms, 4×4×4 k-mesh, further k-points of its own for the field's response): 20 s on 16 vCPUs (AMD EPYC).", "pydefect, finite-size charge corrections, 10 runs: 2 to 3 s each on 4 vCPUs, summing to 21 s.", "Its runs, timed or not, include those on the perfect crystal, and any on an element, but not those behind its hull of competing phases."]}}